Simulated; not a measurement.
{"formula": "C8H6Cl2O2", "space_group": "P-1", "property": "Bader charges", "method": {"name": "r²SCAN+rVV10, with Bader's analysis of the density", "program": "our DFT code", "known_error": "In our tests on over 100 crystals, our DFT code's and VASP's mean charges of an element differed by 0.01 e in the median, and by about 0.3 e at most, in perchlorates, where our DFT code's match a calculation with all the electrons."}, "notes": ["Sites are numbered by element in the order of the structure's list, and are given only where an element's atoms differ by 0.05 e or more.", "A Bader charge is not an oxidation state: in a salt it's usually smaller, and in an alloy it also counts how the atoms share the space.", "Our own script averages the atoms' charges, and gives any maximum of the density on a bond between two like atoms of a non-metal or metalloid to those atoms.", "The remaining notes are on the crystal's structure and ground state.", "In a crystal of molecules, the gap in r²SCAN+rVV10 was typically 35 to 45% narrower than by G₀W₀ in our tests."], "values": {"mean_charges_e": {"C": 0.29, "H": 0.09, "O": -1.19, "Cl": -0.23}, "charges_of_unlike_sites_e": {"C1": 0.03, "C2": 0.04, "C3": 0.02, "C4": 0.07, "C5": 0.01, "C6": 0.04, "C7": 1.68, "C8": 0.4, "H1": 0.1, "H2": 0.12, "H3": 0.08, "H4": 0.07, "H5": 0.08, "H6": 0.07, "O1": -1.15, "O2": -1.22, "Cl1": -0.2, "Cl2": -0.26}, "mean_basin_volumes_Å3": {"C": 9.1, "H": 5.8, "O": 15.2, "Cl": 28.6}}, "structure": {"cell": {"a": 3.716, "b": 6.968, "c": 15.672, "alpha": 76.91, "beta": 88.74, "gamma": 82.39}, "sites": [["C", "2i", 0.0067, 0.1375, 0.1529], ["C", "2i", 0.0401, 0.7312, 0.2203], ["C", "2i", 0.103, 0.1377, 0.7283], ["C", "2i", 0.12, 0.9331, 0.7632], ["C", "2i", 0.1563, 0.0065, 0.1032], ["C", "2i", 0.1711, 0.8037, 0.1376], ["C", "2i", 0.2252, 0.2336, 0.6394], ["C", "2i", 0.2661, 0.2266, 0.4903], ["H", "2i", 0.0113, 0.7039, 0.8733], ["H", "2i", 0.0513, 0.573, 0.2469], ["H", "2i", 0.1099, 0.3723, 0.4675], ["H", "2i", 0.2071, 0.1258, 0.4505], ["H", "2i", 0.2587, 0.0633, 0.0384], ["H", "2i", 0.4465, 0.7584, 0.5105], ["O", "2i", 0.1583, 0.1376, 0.5782], ["O", "2i", 0.3603, 0.3869, 0.6244], ["Cl", "2i", 0.309, 0.7566, 0.7079], ["Cl", "2i", 0.3599, 0.6379, 0.0759]], "relaxed_in": "r²SCAN+rVV10", "starting_structure": "a measured one from the Crystallography Open Database"}, "ground_state": {"method": "r²SCAN+rVV10", "program": "our DFT code", "energy_above_hull_meV_per_atom": 268, "magnetic_order": "none"}, "notes_on_the_results": {"notes": ["The remaining notes are on the crystal's structure and ground state.", "Its volume ends 5% smaller than in the measured structure from which it began. The calculation leaves out thermal and zero-point expansion."]}, "run_times": {"this_property": ["Our DFT code, r²SCAN+rVV10 single point with Bader charges (36 atoms, 100 k-points): 19 s on 16 vCPUs (AMD EPYC)."]}}